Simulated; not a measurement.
{"formula": "AgCu2PdCl6", "space_group": "P-1", "property": "electric field gradients and quadrupole couplings", "method": {"name": "r²SCAN+U+rVV10 (U = 3 eV on Cu)", "program": "dft", "known_error": "In our tests on 74 crystals, none a known magnet or with a U, 83 quadrupole couplings lay typically 10% from the measured ones, but small ones can be far off, and in four salts with nearly degenerate d orbitals Fe's Mössbauer splittings were mostly 1.6 to 3 times too large."}, "notes": ["The gradients are for atoms at rest. Vzz is the tensor's principal value of largest size. A coupling is the size of eQVzz/h, for the isotope's tabulated quadrupole moment Q (Stone, IAEA, INDC(NDS)-0833, 2021). A site's number counts its element's sites in the structure's order.", "The gradients are those of the magnetic state, whose order, uneven filling of the orbitals or slight distortion can give a site a gradient or an asymmetry that the structure's symmetry forbids. Where it makes a site's atoms differ, the largest is given. An NQR line leaves out the hyperfine field of that order, which would split it.", "The remaining notes are on the crystal's structure and ground state.", "r²SCAN+U+rVV10 can choose the wrong magnetic order, or give one to a crystal that really has none."], "caution": "Some of these results are doubtful; see the notes after them.", "structure": {"cell": {"a": 6.331, "b": 6.365, "c": 6.872, "alpha": 63.64, "beta": 62.8, "gamma": 60.9}, "sites": [["Ag", "1a", 0, 0, 0], ["Cu", "2i", 0.2352, 0.2441, 0.2735], ["Pd", "1h", 0.5, 0.5, 0.5], ["Cl", "2i", 0.1134, 0.4131, 0.739], ["Cl", "2i", 0.2598, 0.8913, 0.2569], ["Cl", "2i", 0.4173, 0.7342, 0.7396]], "relaxed_in": "r²SCAN+U+rVV10 (U = 3 eV on Cu)", "starting_structure": "a calculated one from the Alexandria database"}, "values": {"sites": {"Ag": {"Vzz_1e21_V_per_m2": -1.9, "asymmetry": 0.62}, "Cu": {"Vzz_1e21_V_per_m2": 7.49, "asymmetry": 0.06, "Vzz_axis": "at 87° to its shortest bond (to Cl)", "isotope": "63Cu", "quadrupole_coupling_size_MHz": 39.8, "highest_NQR_line_MHz": 19.9}, "Pd": {"Vzz_1e21_V_per_m2": null}, "Cl1": {"Vzz_1e21_V_per_m2": 15.9, "asymmetry": 0.99, "isotope": "35Cl", "quadrupole_coupling_size_MHz": 31.5, "highest_NQR_line_MHz": 18.1}, "Cl2": {"Vzz_1e21_V_per_m2": -14.8, "asymmetry": 0.8, "isotope": "35Cl", "quadrupole_coupling_size_MHz": 29.3, "highest_NQR_line_MHz": 16.1}, "Cl3": {"Vzz_1e21_V_per_m2": 16.0, "asymmetry": 0.99, "isotope": "35Cl", "quadrupole_coupling_size_MHz": 31.6, "highest_NQR_line_MHz": 18.2}}}, "ground_state": {"method": "r²SCAN+U+rVV10", "program": "dft", "energy_above_hull_meV_per_atom": 38, "magnetic_order": "ferromagnetic", "kind_of_order_is_decided_in_this_method": false}, "notes_on_the_results": {"notes": ["In 10²¹ V/m², Vzz comes out as −3.38 (asymmetry 0.22) at Pd. That isn't given as a value, since it's what is left of large parts that cancel, on which our codes have disagreed.", "By Löwdin's projections, Cu's d orbitals hold 9.83 electrons, and dxy + dx²−y² − (dxz + dyz)/2 − dz² is −0.07, with z along the axis of Vzz. These counts move charge from anions to cations, so they compare only between sites with like neighbours, and to about 0.03 electron. A positive imbalance makes Vzz more positive, but uneven p orbitals, which aren't counted, often outweigh it.", "At Ag, Cl1, Cl2 and Cl3, a coarser mesh of k-points may change the gradient by up to a quarter, or by 0.04 × 10²¹ V/m² where it is small.", "Where the asymmetry is near 1, Vzz's sign and axis say little.", "The remaining notes are on the crystal's structure and ground state.", "The crystal's relaxation moved far from the starting structure.", "The crystal's strongest bonds, judged by their lengths, formed layers before its relaxation, and now form a three-dimensional network.", "The magnetic order is undecided, since the lowest states are too close to rank with confidence.", "The crystal comes out as a metal with its U, which suits insulators: a U favours moments, and an order of charges or orbitals that would open a gap can be missed."]}, "run_times": {"this_property": ["r²SCAN+U+rVV10 single point with electric field gradients, 2 runs (10 atoms, spin-polarised): 2.5 min (900 k-points) and 4.3 min (2,028 k-points) on 16 vCPUs (Intel Xeon).", "r²SCAN+U+rVV10 single point (10 atoms, 432 k-points, spin-polarised): 2.4 min on 16 vCPUs (Intel Xeon).", "Together these used 2.4 vCPU-hours."]}}